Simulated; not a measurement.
{"formula": "RaSrI4", "space_group": "R-3m", "property": "band gap", "method": {"name": "HSE06, without phonons or spin–orbit coupling, but for the values that name the coupling", "program": "dft"}, "notes": ["The change that spin–orbit coupling makes to the gap is from HSE06 made self-consistent with it.", "Coordinates of k are in the reciprocal axes of the conventional cell.", "The remaining notes are on the crystal's structure and ground state.", "Nearly all the compounds of Ra from which the hull is built are copies of like elements' compounds, so a missing competing phase is likelier than usual."], "structure": {"cell": {"a": 5.817, "c": 28.191}, "sites": [["Ra", "3a", 0, 0, 0], ["Sr", "3b", 0, 0, 0.5], ["I", "6c", 0, 0, 0.1297], ["I", "6c", 0, 0, 0.3795]], "relaxed_in": "r²SCAN+rVV10", "starting_structure": "a guess, made by putting other elements into another crystal's structure, with its cell estimated from like compounds, by learned potentials and a fit to DFT's volumes"}, "values": {"band_gap_eV": 4.31, "gap_type": "direct", "valence_top_at": "zone-boundary point k = (0, 0.5, 1)", "conduction_bottom_at": "zone-boundary point k = (0, 0.5, 1)", "least_direct_gap_eV": 4.31, "band_gap_with_spin_orbit_eV": 4.25, "least_direct_gap_with_spin_orbit_eV": 4.25}, "ground_state": {"method": "r²SCAN+rVV10", "program": "dft", "energy_above_hull_meV_per_atom": 53, "band_gap_eV": 3.75, "band_gap_with_spin_orbit_eV": 3.7, "magnetic_order": "none"}, "notes_on_the_results": {"on_the_method": {"known_error": "In our tests on ten ionic halides to which it gave 4 to 6 eV, HSE06 was 1.1 to 2.6 eV narrower than the measured band gap."}}, "run_times": {"this_property": ["HSE06 single point with band energies (6 atoms, 25 k-points, bands at 2 k-points): 22 s on 16 vCPUs (Intel Xeon).", "HSE06 single point (6 atoms, 16 k-points): 13 s on 16 vCPUs (Intel Xeon).", "HSE06+SOC single point (6 atoms, 16 k-points): 92 s on 32 vCPUs (Intel Xeon).", "Together these used 58 vCPU-minutes."]}}